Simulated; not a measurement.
{"series": "Core levels after adsorption of EtOH on hydroxylated Al₂O₃", "what_changes": "its form and face", "about": "These values are gathered from the members' own records, and the series may have further members that aren't given here. A pair of members is compared in the methods that have both. The methods disagree on it if two put it in opposite orders, each by more than any stated margin, and it's otherwise too close to tell if one is within that margin. Signs are counted likewise. A percentage is null where the mean size is within the margin. Agreement between methods doesn't show that they're right.", "quantities": [{"quantity": "O 1s binding energy from the clean face's vacuum level, in eV", "methods_and_checks": ["Plane-wave PAW DFT in VASP 6.6.1, as the difference of total energies with and without a core hole, corrected on a surface for the hole's periodic images. Each functional takes the same structure, which r²SCAN+rVV10 in our DFT code relaxed, mostly from a learned potential's proposal. Each element's binding energies are tied to one measured line, so the functionals' agreement on their size shows little, and it's their changes between members that test them. The runs have a frozen core, and on our test molecules r²SCAN's 2p shifts of Al, Si, P and S were on average 6 to 7% larger than all-electron PySCF's, by up to 0.6 eV, and some metals' were off by as large a share or more. A small shift whose initial- and final-state parts nearly cancel can be off by a larger one. A member with unlike atoms of an element gives the sort that its note names. Unless the quantity names an element, that atom can be of another element from one member to the next, as the one that binds comes first. Outside metals each face has its own zero, its vacuum level, so a change of binding energy between faces includes that of their potentials, and spectra wouldn't show it as it stands. Members can differ in their site and coverage, and their own records have the known errors."], "members": [{"member": "hydroxylated α-Al₂O₃(0001), with 15.3 bridging OH per nm²", "note": "1s of O in EtOH (which has no bond to the surface), bonded to H and C", "r²SCAN": 536.76, "HSE06": 536.74, "PBEsol": 536.8}, {"member": "hydroxylated α-Al₂O₃(1-102), with 4.1 terminal OH and 4.1 bridging OH per nm²", "note": "1s of O in EtOH, bonded to H and C, and to Al of the surface", "r²SCAN": 538.28, "HSE06": 538.27, "PBEsol": 538.26}, {"member": "amorphous Al₂O₃ with 7.2 OH per nm²", "note": "1s of O in EtOH, bonded to H and C, and to Al of the surface", "r²SCAN": 539.71, "HSE06": 539.73, "PBEsol": 539.66}], "agreement": {"margin": 0.1, "all methods": {"on_each_member's_sign": {"agree": 3, "disagree": 0}, "on_each_pair's_order": {"agree": 3, "disagree": 0}}, "HSE06 against r²SCAN": {"on_each_member's_sign": {"agree": 3, "disagree": 0}, "on_each_pair's_order": {"agree": 3, "disagree": 0}, "mean_difference": -0.00333, "mean_absolute_difference_as_percent_of_the_mean_size": 0.0, "mean_absolute_difference_in_changes_between_members_as_percent_of_their_mean_size": 1.4}, "PBEsol against r²SCAN": {"on_each_member's_sign": {"agree": 3, "disagree": 0}, "on_each_pair's_order": {"agree": 3, "disagree": 0}, "mean_difference": -0.01, "mean_absolute_difference_as_percent_of_the_mean_size": 0.0, "mean_absolute_difference_in_changes_between_members_as_percent_of_their_mean_size": 3.1}}}, {"quantity": "shift from free EtOH's O bonded to H and C, in eV", "methods_and_checks": ["Plane-wave PAW DFT in VASP 6.6.1, as the difference of total energies with and without a core hole, corrected on a surface for the hole's periodic images. Each functional takes the same structure, which r²SCAN+rVV10 in our DFT code relaxed, mostly from a learned potential's proposal. Each element's binding energies are tied to one measured line, so the functionals' agreement on their size shows little, and it's their changes between members that test them. The runs have a frozen core, and on our test molecules r²SCAN's 2p shifts of Al, Si, P and S were on average 6 to 7% larger than all-electron PySCF's, by up to 0.6 eV, and some metals' were off by as large a share or more. A small shift whose initial- and final-state parts nearly cancel can be off by a larger one. A member with unlike atoms of an element gives the sort that its note names. Unless the quantity names an element, that atom can be of another element from one member to the next, as the one that binds comes first. Outside metals each face has its own zero, its vacuum level, so a change of binding energy between faces includes that of their potentials, and spectra wouldn't show it as it stands. Members can differ in their site and coverage, and their own records have the known errors."], "members": [{"member": "hydroxylated α-Al₂O₃(0001), with 15.3 bridging OH per nm²", "note": "1s of O in EtOH (which has no bond to the surface), bonded to H and C; counted from free EtOH's O bonded to H and C", "r²SCAN": -2.01, "HSE06": -2.02, "PBEsol": -2.03}, {"member": "hydroxylated α-Al₂O₃(1-102), with 4.1 terminal OH and 4.1 bridging OH per nm²", "note": "1s of O in EtOH, bonded to H and C, and to Al of the surface; counted from free EtOH's O bonded to H and C", "r²SCAN": -0.49, "HSE06": -0.49, "PBEsol": -0.57}, {"member": "amorphous Al₂O₃ with 7.2 OH per nm²", "note": "1s of O in EtOH, bonded to H and C, and to Al of the surface; counted from free EtOH's O bonded to H and C", "r²SCAN": 0.95, "HSE06": 0.97, "PBEsol": 0.83}], "agreement": {"margin": 0.1, "all methods": {"on_each_member's_sign": {"agree": 3, "disagree": 0}, "on_each_pair's_order": {"agree": 3, "disagree": 0}}, "HSE06 against r²SCAN": {"on_each_member's_sign": {"agree": 3, "disagree": 0}, "on_each_pair's_order": {"agree": 3, "disagree": 0}, "mean_difference": 0.00333, "mean_absolute_difference_as_percent_of_the_mean_size": 0.9, "mean_absolute_difference_in_changes_between_members_as_percent_of_their_mean_size": 1.0}, "PBEsol against r²SCAN": {"on_each_member's_sign": {"agree": 3, "disagree": 0}, "on_each_pair's_order": {"agree": 3, "disagree": 0}, "mean_difference": -0.0733, "mean_absolute_difference_as_percent_of_the_mean_size": 6.4, "mean_absolute_difference_in_changes_between_members_as_percent_of_their_mean_size": 3.4}}}, {"quantity": "C 1s binding energy from the clean face's vacuum level, in eV", "methods_and_checks": ["Plane-wave PAW DFT in VASP 6.6.1, as the difference of total energies with and without a core hole, corrected on a surface for the hole's periodic images. Each functional takes the same structure, which r²SCAN+rVV10 in our DFT code relaxed, mostly from a learned potential's proposal. Each element's binding energies are tied to one measured line, so the functionals' agreement on their size shows little, and it's their changes between members that test them. The runs have a frozen core, and on our test molecules r²SCAN's 2p shifts of Al, Si, P and S were on average 6 to 7% larger than all-electron PySCF's, by up to 0.6 eV, and some metals' were off by as large a share or more. A small shift whose initial- and final-state parts nearly cancel can be off by a larger one. A member with unlike atoms of an element gives the sort that its note names. Unless the quantity names an element, that atom can be of another element from one member to the next, as the one that binds comes first. Outside metals each face has its own zero, its vacuum level, so a change of binding energy between faces includes that of their potentials, and spectra wouldn't show it as it stands. Members can differ in their site and coverage, and their own records have the known errors."], "members": [{"member": "hydroxylated α-Al₂O₃(0001), with 15.3 bridging OH per nm²", "note": "1s of C in EtOH (which has no bond to the surface), bonded to 2 H, O and C", "r²SCAN": 291.22, "HSE06": 291.25, "PBEsol": 291.19}, {"member": "hydroxylated α-Al₂O₃(1-102), with 4.1 terminal OH and 4.1 bridging OH per nm²", "note": "1s of C in EtOH, bonded to 2 H, O and C", "r²SCAN": 291.8, "HSE06": 291.86, "PBEsol": 291.71}, {"member": "amorphous Al₂O₃ with 7.2 OH per nm²", "note": "1s of C in EtOH, bonded to 2 H, O and C", "r²SCAN": 292.65, "HSE06": 292.74, "PBEsol": 292.55}], "agreement": {"margin": 0.1, "all methods": {"on_each_member's_sign": {"agree": 3, "disagree": 0}, "on_each_pair's_order": {"agree": 3, "disagree": 0}}, "HSE06 against r²SCAN": {"on_each_member's_sign": {"agree": 3, "disagree": 0}, "on_each_pair's_order": {"agree": 3, "disagree": 0}, "mean_difference": 0.06, "mean_absolute_difference_as_percent_of_the_mean_size": 0.0, "mean_absolute_difference_in_changes_between_members_as_percent_of_their_mean_size": 4.2}, "PBEsol against r²SCAN": {"on_each_member's_sign": {"agree": 3, "disagree": 0}, "on_each_pair's_order": {"agree": 3, "disagree": 0}, "mean_difference": -0.0733, "mean_absolute_difference_as_percent_of_the_mean_size": 0.0, "mean_absolute_difference_in_changes_between_members_as_percent_of_their_mean_size": 4.9}}}, {"quantity": "shift from free EtOH's C bonded to 2 H, O and C, in eV", "methods_and_checks": ["Plane-wave PAW DFT in VASP 6.6.1, as the difference of total energies with and without a core hole, corrected on a surface for the hole's periodic images. Each functional takes the same structure, which r²SCAN+rVV10 in our DFT code relaxed, mostly from a learned potential's proposal. Each element's binding energies are tied to one measured line, so the functionals' agreement on their size shows little, and it's their changes between members that test them. The runs have a frozen core, and on our test molecules r²SCAN's 2p shifts of Al, Si, P and S were on average 6 to 7% larger than all-electron PySCF's, by up to 0.6 eV, and some metals' were off by as large a share or more. A small shift whose initial- and final-state parts nearly cancel can be off by a larger one. A member with unlike atoms of an element gives the sort that its note names. Unless the quantity names an element, that atom can be of another element from one member to the next, as the one that binds comes first. Outside metals each face has its own zero, its vacuum level, so a change of binding energy between faces includes that of their potentials, and spectra wouldn't show it as it stands. Members can differ in their site and coverage, and their own records have the known errors."], "members": [{"member": "hydroxylated α-Al₂O₃(0001), with 15.3 bridging OH per nm²", "note": "1s of C in EtOH (which has no bond to the surface), bonded to 2 H, O and C; counted from free EtOH's C bonded to 2 H, O and C", "r²SCAN": -1.13, "HSE06": -1.13, "PBEsol": -1.16}, {"member": "hydroxylated α-Al₂O₃(1-102), with 4.1 terminal OH and 4.1 bridging OH per nm²", "note": "1s of C in EtOH, bonded to 2 H, O and C; counted from free EtOH's C bonded to 2 H, O and C", "r²SCAN": -0.54, "HSE06": -0.52, "PBEsol": -0.64}, {"member": "amorphous Al₂O₃ with 7.2 OH per nm²", "note": "1s of C in EtOH, bonded to 2 H, O and C; counted from free EtOH's C bonded to 2 H, O and C", "r²SCAN": 0.31, "HSE06": 0.36, "PBEsol": 0.19}], "agreement": {"margin": 0.1, "all methods": {"on_each_member's_sign": {"agree": 3, "disagree": 0}, "on_each_pair's_order": {"agree": 3, "disagree": 0}}, "HSE06 against r²SCAN": {"on_each_member's_sign": {"agree": 3, "disagree": 0}, "on_each_pair's_order": {"agree": 3, "disagree": 0}, "mean_difference": 0.0233, "mean_absolute_difference_as_percent_of_the_mean_size": 3.5, "mean_absolute_difference_in_changes_between_members_as_percent_of_their_mean_size": 3.5}, "PBEsol against r²SCAN": {"on_each_member's_sign": {"agree": 3, "disagree": 0}, "on_each_pair's_order": {"agree": 3, "disagree": 0}, "mean_difference": -0.0833, "mean_absolute_difference_as_percent_of_the_mean_size": 12.6, "mean_absolute_difference_in_changes_between_members_as_percent_of_their_mean_size": 6.2}}}, {"quantity": "shift from free EtOH's C bonded to 3 H and C, in eV", "methods_and_checks": ["Plane-wave PAW DFT in VASP 6.6.1, as the difference of total energies with and without a core hole, corrected on a surface for the hole's periodic images. Each functional takes the same structure, which r²SCAN+rVV10 in our DFT code relaxed, mostly from a learned potential's proposal. Each element's binding energies are tied to one measured line, so the functionals' agreement on their size shows little, and it's their changes between members that test them. The runs have a frozen core, and on our test molecules r²SCAN's 2p shifts of Al, Si, P and S were on average 6 to 7% larger than all-electron PySCF's, by up to 0.6 eV, and some metals' were off by as large a share or more. A small shift whose initial- and final-state parts nearly cancel can be off by a larger one. A member with unlike atoms of an element gives the sort that its note names. Unless the quantity names an element, that atom can be of another element from one member to the next, as the one that binds comes first. Outside metals each face has its own zero, its vacuum level, so a change of binding energy between faces includes that of their potentials, and spectra wouldn't show it as it stands. Members can differ in their site and coverage, and their own records have the known errors."], "members": [{"member": "hydroxylated α-Al₂O₃(0001), with 15.3 bridging OH per nm²", "note": "1s of C in EtOH (which has no bond to the surface), bonded to 3 H and C; counted from free EtOH's C bonded to 3 H and C", "r²SCAN": -0.98, "HSE06": -0.97, "PBEsol": -1.03}, {"member": "hydroxylated α-Al₂O₃(1-102), with 4.1 terminal OH and 4.1 bridging OH per nm²", "note": "1s of C in EtOH, bonded to 3 H and C; counted from free EtOH's C bonded to 3 H and C", "r²SCAN": -0.4, "HSE06": -0.39, "PBEsol": -0.49}, {"member": "amorphous Al₂O₃ with 7.2 OH per nm²", "note": "1s of C in EtOH, bonded to 3 H and C; counted from free EtOH's C bonded to 3 H and C", "r²SCAN": -0.07, "HSE06": -0.04, "PBEsol": -0.17}], "agreement": {"margin": 0.1, "all methods": {"on_each_member's_sign": {"agree": 2, "disagree": 0, "too_close_to_tell": 1}, "on_each_pair's_order": {"agree": 3, "disagree": 0}}, "HSE06 against r²SCAN": {"on_each_member's_sign": {"agree": 2, "disagree": 0, "too_close_to_tell": 1}, "on_each_pair's_order": {"agree": 3, "disagree": 0}, "mean_difference": 0.0167, "mean_absolute_difference_as_percent_of_the_mean_size": 3.4, "mean_absolute_difference_in_changes_between_members_as_percent_of_their_mean_size": 2.2}, "PBEsol against r²SCAN": {"on_each_member's_sign": {"agree": 2, "disagree": 0, "too_close_to_tell": 1}, "on_each_pair's_order": {"agree": 3, "disagree": 0}, "mean_difference": -0.08, "mean_absolute_difference_as_percent_of_the_mean_size": 16.6, "mean_absolute_difference_in_changes_between_members_as_percent_of_their_mean_size": 5.5}}}, {"quantity": "shift from the substrate's own line, of a surface atom that the species has changed, in eV", "methods_and_checks": ["Plane-wave PAW DFT in VASP 6.6.1, as the difference of total energies with and without a core hole, corrected on a surface for the hole's periodic images. Each functional takes the same structure, which r²SCAN+rVV10 in our DFT code relaxed, mostly from a learned potential's proposal. Each element's binding energies are tied to one measured line, so the functionals' agreement on their size shows little, and it's their changes between members that test them. The runs have a frozen core, and on our test molecules r²SCAN's 2p shifts of Al, Si, P and S were on average 6 to 7% larger than all-electron PySCF's, by up to 0.6 eV, and some metals' were off by as large a share or more. A small shift whose initial- and final-state parts nearly cancel can be off by a larger one. A member with unlike atoms of an element gives the sort that its note names. Unless the quantity names an element, that atom can be of another element from one member to the next, as the one that binds comes first. Outside metals each face has its own zero, its vacuum level, so a change of binding energy between faces includes that of their potentials, and spectra wouldn't show it as it stands. Members can differ in their site and coverage, and their own records have the known errors."], "members": [{"member": "hydroxylated α-Al₂O₃(1-102), with 4.1 terminal OH and 4.1 bridging OH per nm²", "note": "2p3/2 of surface Al bonded to 5 O, and to O of the species", "r²SCAN": 0.26, "HSE06": 0.29, "PBEsol": 0.26}, {"member": "amorphous Al₂O₃ with 7.2 OH per nm²", "note": "2p3/2 of surface Al bonded to 5 O, and to O of the species", "r²SCAN": 0.8, "HSE06": 0.82, "PBEsol": 0.77}], "agreement": {"margin": 0.1, "all methods": {"on_each_member's_sign": {"agree": 2, "disagree": 0}, "on_each_pair's_order": {"agree": 1, "disagree": 0}}, "HSE06 against r²SCAN": {"on_each_member's_sign": {"agree": 2, "disagree": 0}, "on_each_pair's_order": {"agree": 1, "disagree": 0}, "mean_difference": 0.025, "mean_absolute_difference_as_percent_of_the_mean_size": 4.7, "mean_absolute_difference_in_changes_between_members_as_percent_of_their_mean_size": 1.9}, "PBEsol against r²SCAN": {"on_each_member's_sign": {"agree": 2, "disagree": 0}, "on_each_pair's_order": {"agree": 1, "disagree": 0}, "mean_difference": -0.015, "mean_absolute_difference_as_percent_of_the_mean_size": 2.8, "mean_absolute_difference_in_changes_between_members_as_percent_of_their_mean_size": 5.6}}}]}